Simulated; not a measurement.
{"material": "TiSi₂ on AlAs(001)", "family": "semiconductors under one contact", "design": {"semiconductor": "AlAs", "face": "(001)", "contact": "TiSi2"}, "name": "TiSi₂ on AlAs(001)", "semiconductor": "AlAs", "semiconductor_face": "(001)", "contact": "TiSi2", "contact_structure": "C54", "contact_space_group": "Fddd", "spin": "none, so any magnetic order is left out", "terminating_element": null, "segregated_element": null, "method": "Periodic cells of alternating semiconductor and contact, each with two interfaces and its own orientation of the contact, which takes the strain. The learned potential PET-MAD chose each cell's endings and arrangement. Our DFT code then relaxed all but the semiconductor's middle in r²SCAN (PAW, 480 eV). A barrier joins r²SCAN's Fermi level to the bulk's HSE06 band edges through the electrostatic potential in that middle, with spin–orbit coupling in the valence edge. It and the interface energy are means of the cell's two interfaces. The interface energy is against the bulk semiconductor and the strained contact, whose strain energy is the learned potential's, at the chemical potentials given, which are in the middle of any range that is left free, and against the pure element for any added atoms. That with no reservoir has each cell at the potentials that favour it least, of those that the two crystals allow. A relaxation has settled once its forces are under 0.12 eV/Å and the next step promises under 0.03 eV, or once they are under 0.35 eV/Å and two steps have gained under 0.03 eV.", "check_against_measurements": {"summary": "The calculated electron barriers were compared with 84 published values, for cleanly laid metals and a few silicides on 16 semiconductors, and their difference between two semiconductors under one contact was 0.42 eV off (root mean square), or 0.38 eV without two partly finished cases. Diamond, SiC, GaN and ZnO were then set aside, as their barriers had been 0.6 to 1.2 eV off in separate checks of changing the contact, and on the other eleven it was 0.30 eV off, against 0.58 eV for predicting none, with barriers that were 0.16 eV too low on average, and nearly 0.4 eV on ZnS, ZnTe and CdTe. The difference between two contacts on one III–V crystal was worse than predicting none, and so was that between two nitrides or other such compounds on Si or Ge. On Ge, counting a later comparison, six of the seven contacts that were calculated under 0.35 eV measure 0.49 to 0.60. The ordered alloys, InAs, GaSb, AlSb, AlP, BP, BAs, BeTe, CdSe, the polar faces of CdS, compound contacts on any of these but Si and Ge, hole barriers, interface energies and the effect of changing the face are unchecked.", "properties": {"electron barrier": {"bar": "missed, with an error in a change of 0.42 eV, against a bar of 0.40 and 1.50 for predicting no change, once two partly finished cases are counted", "least_change_taken_as_resolved": "0.45 eV"}}, "failed": {"a barrier's change between two contacts on one III–V crystal": "an error in a change of 0.22 eV, against a bar of 0.40 and 0.17 for predicting no change", "a barrier's change between two nitrides or other such compounds on Si or Ge": "an error in a change of 0.36 eV, against a bar of 0.40 and 0.26 for predicting no change"}}, "notes": ["arsenic's chemical potential is against its layers as r²SCAN relaxed them, which lie much further apart than in grey arsenic", "every interface is clean and at 0 K; the search lets the outer 3 to 4 Å of each crystal mix, which for a reactive metal can take up most or all of the contact, as that may be only 11 Å thick", "the search is short and can miss the lowest arrangement, and the barriers have no image lowering or band bending", "the k-mesh is shifted to leave out the zone's centre, so states at a band's very edge aren't sampled; a negative barrier means that the Fermi level lies in the band, and its size is rough", "VASP supplied the band edges' small steps from the k-mesh to the true extrema, and the spin–orbit shift"], "caution": "Some of these results are doubtful; see the notes after them.", "electron_barrier_eV": 0.76, "hole_barrier_eV": 1.23, "hse06_band_gap_eV": 1.99, "interface_energy_J_per_m2": 1.51, "interface_energy_with_no_reservoir_J_per_m2": 1.95, "values_are": "means over the cells", "cells_without_a_result": 0, "barrier_standard_error_eV": 0.09, "barrier_standard_error_is": "from the difference between a cell's two interfaces", "chemical_potentials_against_the_elements_eV": {"Al": -0.63, "As": -0.63, "Ti": -0.79, "Si": -0.4}, "cells": [{"contact_face": "(001)", "contact_strains_percent": [1.2, -2.9], "area_angstrom2": 96.7, "formula": "Al49As54Si69Ti36", "electron_barrier_eV": 0.73, "hole_barrier_eV": 1.26, "interface_energy_J_per_m2": 1.6, "k_mesh": [4, 2, 1], "largest_force_eV_per_angstrom": 0.094, "relaxation_settled": true, "thickest_mixed_layer_angstrom": 0.2, "contact_atoms": 105, "contact_atoms_over_3.6_angstrom_from_the_semiconductors": 76, "structure_from_the_learned_potential": {"lattice_angstrom": [[-8.028, 0.0, 0.0], [-4.014, -12.041, 0.0], [0.027, -3.141, 39.993]], "species": ["Si", "Si", "Ti", "Si", "Ti", "Ti", "Si", "Si", "Si", "Si", "Ti", "Si", "Si", "Si", "Ti", "Si", "Si", "Si", "Si", "Si", "Si", "Si", "Si", "Ti", "Si", "Si", "Ti", "Ti", "Ti", "Ti", "Al", "As", "Ti", "As", "As", "As", "As", "As", "Al", "Al", "Al", "Al", "Al", "Al", "As", "As", "As", "As", "As", "As", "Al", "Al", "Al", "Al", "Al", "Al", "As", "As", "As", "As", "As", "As", "Al", "Al", "Al", "Al", "Al", "Al", "As", "As", "As", "As", "As", "As", "Al", "Al", "Al", "Al", "Al", "Al", "As", "As", "As", "As", "As", "As", "Al", "Al", "Al", "Al", "Al", "Al", "As", "As", "As", "As", "As", "As", "Al", "Al", "Al", "Al", "Al", "Al", "As", "As", "As", "As", "As", "As", "Al", "Al", "Al", "Al", "Al", "Al", "As", "As", "As", "As", "As", "As", "Al", "Al", "Al", "Al", "Al", "Al", "As", "As", "As", "As", "As", "As", "Ti", "Ti", "Si", "Si", "Ti", "Ti", "Ti", "Si", "Si", "Si", "Si", "Si", "Si", "Si", "Ti", "Ti", "Ti", "Ti", "Si", "Si", "Ti", "Si", "Si", "Si", "Si", "Si", "Si", "Si", "Si", "Si", "Si", "Si", "Si", "Si", "Si", "Si", "Si", "Si", "Si", "Ti", "Ti", "Ti", "Ti", "Ti", "Ti", "Ti", "Ti", "Ti", "Ti", "Si", "Si", "Si", "Si", "Si", "Si", "Si", "Si", "Si", "Si", "Si", "Si", "Si", "Si", "Si", "Si", "Si", "Si", "Si", "Si", "Ti", "Ti", "Ti", "Ti", "Ti"], "cartesian_positions_angstrom": [[-2.702, -6.057, -16.01], [-5.377, -6.128, -16.008], [-4.046, -3.694, -16.004], [-6.751, -3.637, -15.965], [-4.034, -8.501, -15.97], [-8.057, -6.1, -15.974], [-5.375, -10.934, -15.932], [-2.709, -1.259, -15.934], [-1.341, -3.746, -15.953], [-10.701, -10.875, -15.916], [-8.059, -1.281, -15.938], [-9.379, -8.532, -15.932], [-5.401, -1.32, -15.914], [-6.722, -8.464, -15.925], [-8.046, -10.911, -15.928], [-5.506, -3.742, -13.917], [-9.508, -6.116, -13.878], [-6.607, -6.126, -13.878], [-2.591, -3.697, -13.886], [-10.643, -8.474, -13.86], [-5.451, -8.505, -13.852], [-1.464, -1.3, -13.826], [-6.616, -10.88, -13.803], [-4.043, -6.062, -13.828], [-9.369, -10.866, -13.773], [-6.73, -1.293, -13.762], [-4.008, -10.881, -13.742], [-4.07, -1.352, -13.736], [-8.05, -8.421, -13.634], [-8.059, -3.773, -13.633], [-4.092, -3.918, -11.919], [-8.039, -6.022, -11.704], [-6.077, -0.009, -11.649], [-8.116, -10.035, -11.504], [-7.929, -2.105, -11.494], [-3.97, -10.154, -11.331], [-4.023, -6.226, -11.246], [-4.018, -1.658, -11.109], [-9.942, -6.014, -10.036], [-6.066, -10.088, -10.025], [-6.135, -6.099, -10.034], [-1.859, -1.922, -9.928], [-10.035, -9.858, -9.911], [-6.087, -2.139, -9.808], [-1.963, -4.003, -8.589], [-6.081, -8.077, -8.574], [-10.068, -12.007, -8.568], [-5.993, -12.003, -8.498], [-6.043, -4.147, -8.483], [-10.001, -7.931, -8.473], [-4.057, -8.006, -7.138], [-4.018, -0.023, -7.128], [-3.975, -4.034, -7.128], [-4.013, -11.994, -7.078], [-8.05, -4.017, -7.071], [-8.006, -8.05, -7.06], [-8.027, -6.028, -5.669], [-8.024, -1.988, -5.688], [-4.014, -6.022, -5.692], [-4.016, -2.025, -5.705], [-8.032, -10.071, -5.681], [-4.011, -9.994, -5.682], [-6.021, -10.034, -4.257], [-6.021, -6.021, -4.257], [-10.034, -10.034, -4.257], [-2.007, -6.021, -4.257], [-2.007, -2.007, -4.257], [-6.021, -2.007, -4.257], [-6.021, -8.028, -2.838], [-6.021, -4.014, -2.838], [-10.034, -8.028, -2.838], [-2.007, -4.014, -2.838], [-2.007, 0.0, -2.838], [-6.021, 0.0, -2.838], [-4.014, -12.041, -1.419], [-4.014, -8.028, -1.419], [-8.028, -12.041, -1.419], [-8.028, -8.028, -1.419], [-8.028, -4.014, -1.419], [-4.014, -4.014, -1.419], [-4.014, -10.034, 0.0], [-4.014, -6.021, 0.0], [-8.028, -10.034, 0.0], [-8.028, -6.021, 0.0], [-8.028, -2.007, 0.0], [-4.014, -2.007, 0.0], [-6.021, -2.007, 1.419], [-10.034, -10.034, 1.419], [-2.007, -2.007, 1.419], [-6.021, -10.034, 1.419], [-6.021, -6.021, 1.419], [-2.007, -6.021, 1.419], [-10.034, -12.041, 2.838], [-10.034, -8.028, 2.838], [-6.021, -12.041, 2.838], [-6.021, -8.028, 2.838], [-6.021, -4.014, 2.838], [-2.007, -4.014, 2.838], [-4.014, -4.014, 4.257], [-8.028, -12.041, 4.257], [-8.028, -4.014, 4.257], [-4.014, -12.041, 4.257], [-4.014, -8.028, 4.257], [-8.028, -8.028, 4.257], [-4.014, -2.007, 5.686], [-8.023, -10.041, 5.696], [-8.026, -2.007, 5.662], [-4.029, -10.034, 5.69], [-4.017, -6.015, 5.696], [-8.011, -6.021, 5.691], [-1.991, -1.991, 7.075], [-6.036, -2.021, 7.077], [-1.996, -6.004, 7.087], [-10.045, -10.051, 7.088], [-6.016, -6.019, 7.128], [-6.024, -10.033, 7.128], [-10.032, -8.028, 8.494], [-1.952, -3.975, 8.511], [-6.075, -0.038, 8.513], [-2.013, -0.022, 8.552], [-6.01, -3.991, 8.555], [-6.019, -8.026, 8.579], [-4.064, -0.011, 9.902], [-3.959, -3.995, 9.907], [-8.063, -8.011, 9.955], [-3.973, -8.04, 9.955], [-8.007, -4.029, 9.984], [-4.034, -12.027, 9.989], [-3.697, -6.007, 11.261], [-8.334, -10.044, 11.262], [-4.001, -2.001, 11.413], [-8.283, -6.025, 11.409], [-3.76, -10.026, 11.411], [-8.029, -2.009, 11.577], [-2.035, -5.581, 13.29], [-10.006, -10.483, 13.29], [-4.724, -5.537, 13.295], [-7.322, -10.536, 13.301], [-2.055, -0.895, 13.332], [-5.974, -3.13, 13.335], [-6.032, -8.037, 13.361], [-7.103, -5.566, 13.377], [-4.941, -10.493, 13.378], [-4.657, -0.681, 13.441], [-3.376, -3.345, 13.446], [-7.083, -0.751, 13.451], [-8.977, -3.268, 13.456], [-10.038, -8.031, 13.703], [-8.031, -9.229, 15.42], [-4.01, -6.835, 15.42], [-4.028, -11.656, 15.462], [-8.015, -4.409, 15.465], [-5.351, -9.238, 15.474], [-6.691, -6.823, 15.478], [-4.015, -2.012, 15.515], [-6.681, -1.999, 15.515], [-1.35, -2.02, 15.516], [-5.377, -4.446, 15.532], [-6.664, -11.615, 15.532], [-10.743, -9.323, 15.531], [-2.649, -4.402, 15.548], [-9.33, -6.739, 15.532], [-9.393, -11.659, 15.546], [-2.663, -1.967, 17.659], [-10.698, -11.594, 17.636], [-6.688, -9.188, 17.602], [-2.673, -6.79, 17.604], [-6.676, -4.358, 17.632], [-5.365, -11.707, 17.63], [-9.37, -9.272, 17.602], [-5.354, -6.874, 17.604], [-9.371, -4.471, 17.64], [-5.366, -2.057, 17.659], [-4.023, -9.239, 17.65], [-8.022, -6.824, 17.652], [-4.016, -4.419, 17.673], [-8.028, -2.012, 17.662], [-8.025, -11.646, 17.669], [-2.006, -3.221, 19.764], [-6.021, -0.804, 19.76], [-6.022, -10.439, 19.738], [-10.035, -8.033, 19.731], [-6.021, -5.625, 19.741], [-11.392, -10.487, 19.766], [-7.376, -8.084, 19.756], [-3.363, -5.676, 19.774], [-7.379, -3.266, 19.784], [-3.36, -0.858, 19.783], [-0.65, -0.758, 19.783], [-8.677, -10.385, 19.764], [-4.67, -7.978, 19.756], [-8.68, -5.576, 19.776], [-4.666, -3.163, 19.788], [-8.679, -3.166, 21.921], [-4.655, -0.764, 21.914], [-4.666, -10.404, 21.891], [-8.674, -7.987, 21.881], [-4.674, -5.565, 21.899], [-7.369, -0.864, 21.918], [-7.374, -10.495, 21.896], [-3.36, -8.079, 21.876], [-7.388, -5.661, 21.895], [-3.362, -3.264, 21.926], [-10.025, -10.45, 21.9], [-6.027, -8.023, 21.899], [-2.01, -5.627, 21.922], [-6.021, -3.216, 21.93], [-2.006, -0.808, 21.927]]}, "structure_relaxed_in_r2scan": {"lattice_angstrom": [[-8.028, 0.0, 0.0], [-4.014, -12.041, 0.0], [0.022, -3.139, 40.061]], "species": ["Si", "Si", "Ti", "Si", "Ti", "Ti", "Si", "Si", "Si", "Si", "Ti", "Si", "Si", "Si", "Ti", "Si", "Si", "Si", "Si", "Si", "Si", "Si", "Si", "Ti", "Si", "Si", "Ti", "Ti", "Ti", "Ti", "Al", "As", "Ti", "As", "As", "As", "As", "As", "Al", "Al", "Al", "Al", "Al", "Al", "As", "As", "As", "As", "As", "As", "Al", "Al", "Al", "Al", "Al", "Al", "As", "As", "As", "As", "As", "As", "Al", "Al", "Al", "Al", "Al", "Al", "As", "As", "As", "As", "As", "As", "Al", "Al", "Al", "Al", "Al", "Al", "As", "As", "As", "As", "As", "As", "Al", "Al", "Al", "Al", "Al", "Al", "As", "As", "As", "As", "As", "As", "Al", "Al", "Al", "Al", "Al", "Al", "As", "As", "As", "As", "As", "As", "Al", "Al", "Al", "Al", "Al", "Al", "As", "As", "As", "As", "As", "As", "Al", "Al", "Al", "Al", "Al", "Al", "As", "As", "As", "As", "As", "As", "Ti", "Ti", "Si", "Si", "Ti", "Ti", "Ti", "Si", "Si", "Si", "Si", "Si", "Si", "Si", "Ti", "Ti", "Ti", "Ti", "Si", "Si", "Ti", "Si", "Si", "Si", "Si", "Si", "Si", "Si", "Si", "Si", "Si", "Si", "Si", "Si", "Si", "Si", "Si", "Si", "Si", "Ti", "Ti", "Ti", "Ti", "Ti", "Ti", "Ti", "Ti", "Ti", "Ti", "Si", "Si", "Si", "Si", "Si", "Si", "Si", "Si", "Si", "Si", "Si", "Si", "Si", "Si", "Si", "Si", "Si", "Si", "Si", "Si", "Ti", "Ti", "Ti", "Ti", "Ti"], "cartesian_positions_angstrom": [[-2.704, -6.062, -16.037], [-5.371, -6.126, -16.039], [-4.035, -3.693, -16.048], [-6.743, -3.65, -15.998], [-4.037, -8.494, -15.992], [-8.057, -6.102, -15.999], [-5.367, -10.92, -15.962], [-2.704, -1.263, -15.958], [-1.345, -3.752, -15.976], [-10.7, -10.89, -15.936], [-8.052, -1.274, -15.949], [-9.376, -8.522, -15.969], [-5.392, -1.306, -15.931], [-6.73, -8.468, -15.965], [-8.04, -10.913, -15.932], [-5.454, -3.72, -13.964], [-9.479, -6.129, -13.932], [-6.64, -6.126, -13.929], [-2.636, -3.684, -13.92], [-10.636, -8.477, -13.897], [-5.468, -8.512, -13.897], [-1.442, -1.337, -13.834], [-6.619, -10.835, -13.82], [-4.044, -6.061, -13.783], [-9.39, -10.911, -13.792], [-6.72, -1.249, -13.783], [-4.008, -10.869, -13.737], [-4.059, -1.334, -13.718], [-8.058, -8.434, -13.635], [-8.048, -3.807, -13.591], [-4.12, -3.935, -11.914], [-8.025, -6.036, -11.672], [-6.11, -0.008, -11.687], [-8.091, -10.049, -11.483], [-7.95, -2.087, -11.46], [-3.962, -10.166, -11.313], [-4.013, -6.255, -11.216], [-4.039, -1.686, -11.088], [-9.924, -6.012, -10.015], [-6.057, -10.088, -10.016], [-6.136, -6.084, -10.008], [-1.866, -1.93, -9.908], [-10.02, -9.866, -9.891], [-6.104, -2.125, -9.777], [-1.97, -4.005, -8.564], [-6.068, -8.074, -8.56], [-10.065, -12.003, -8.542], [-6.0, -12.004, -8.482], [-6.048, -4.138, -8.462], [-9.996, -7.932, -8.462], [-4.048, -8.007, -7.134], [-4.022, -0.024, -7.123], [-3.982, -4.037, -7.119], [-4.013, -11.994, -7.078], [-8.052, -4.02, -7.065], [-8.001, -8.049, -7.061], [-8.028, -6.03, -5.658], [-8.025, -1.989, -5.679], [-4.013, -6.024, -5.68], [-4.016, -2.025, -5.694], [-8.031, -10.068, -5.673], [-4.012, -9.995, -5.673], [-6.021, -10.034, -4.257], [-6.021, -6.021, -4.257], [-10.034, -10.034, -4.257], [-2.007, -6.021, -4.257], [-2.007, -2.007, -4.257], [-6.021, -2.007, -4.257], [-6.021, -8.028, -2.838], [-6.021, -4.014, -2.838], [-10.034, -8.028, -2.838], [-2.007, -4.014, -2.838], [-2.007, 0.0, -2.838], [-6.021, 0.0, -2.838], [-4.014, -12.041, -1.419], [-4.014, -8.028, -1.419], [-8.028, -12.041, -1.419], [-8.028, -8.028, -1.419], [-8.028, -4.014, -1.419], [-4.014, -4.014, -1.419], [-4.014, -10.034, 0.0], [-4.014, -6.021, 0.0], [-8.028, -10.034, 0.0], [-8.028, -6.021, 0.0], [-8.028, -2.007, 0.0], [-4.014, -2.007, 0.0], [-6.021, -2.007, 1.419], [-10.034, -10.034, 1.419], [-2.007, -2.007, 1.419], [-6.021, -10.034, 1.419], [-6.021, -6.021, 1.419], [-2.007, -6.021, 1.419], [-10.034, -12.041, 2.838], [-10.034, -8.028, 2.838], [-6.021, -12.041, 2.838], [-6.021, -8.028, 2.838], [-6.021, -4.014, 2.838], [-2.007, -4.014, 2.838], [-4.014, -4.014, 4.257], [-8.028, -12.041, 4.257], [-8.028, -4.014, 4.257], [-4.014, -12.041, 4.257], [-4.014, -8.028, 4.257], [-8.028, -8.028, 4.257], [-4.013, -2.007, 5.678], [-8.022, -10.041, 5.684], [-8.027, -2.007, 5.649], [-4.029, -10.032, 5.677], [-4.018, -6.016, 5.683], [-8.011, -6.024, 5.676], [-1.988, -1.997, 7.075], [-6.039, -2.022, 7.076], [-1.996, -6.014, 7.083], [-10.045, -10.047, 7.084], [-6.018, -6.026, 7.125], [-6.022, -10.033, 7.126], [-10.033, -8.03, 8.483], [-1.947, -3.989, 8.485], [-6.08, -0.032, 8.488], [-2.011, -0.022, 8.534], [-6.016, -3.999, 8.532], [-6.019, -8.03, 8.566], [-4.066, -0.03, 9.883], [-3.961, -3.992, 9.88], [-8.055, -8.026, 9.952], [-3.982, -8.034, 9.952], [-8.005, -4.046, 9.98], [-4.037, -12.021, 9.984], [-3.75, -5.992, 11.22], [-8.289, -10.069, 11.224], [-4.015, -2.014, 11.362], [-8.29, -6.041, 11.389], [-3.75, -10.025, 11.387], [-8.022, -2.016, 11.542], [-2.043, -5.585, 13.295], [-10.0, -10.476, 13.292], [-4.721, -5.54, 13.307], [-7.32, -10.524, 13.311], [-2.104, -0.898, 13.319], [-5.93, -3.119, 13.324], [-6.033, -8.032, 13.382], [-7.133, -5.542, 13.381], [-4.908, -10.51, 13.38], [-4.652, -0.676, 13.458], [-3.38, -3.344, 13.456], [-7.081, -0.764, 13.459], [-8.976, -3.247, 13.458], [-10.026, -8.028, 13.707], [-8.031, -9.216, 15.402], [-4.01, -6.84, 15.401], [-4.016, -11.653, 15.468], [-8.023, -4.4, 15.466], [-5.344, -9.248, 15.464], [-6.702, -6.808, 15.466], [-4.015, -2.009, 15.504], [-6.691, -2.009, 15.51], [-1.337, -2.004, 15.51], [-5.362, -4.452, 15.524], [-6.677, -11.615, 15.522], [-10.747, -9.307, 15.53], [-2.66, -4.399, 15.552], [-9.323, -6.748, 15.536], [-9.382, -11.659, 15.548], [-2.663, -1.971, 17.675], [-10.689, -11.599, 17.655], [-6.687, -9.193, 17.609], [-2.678, -6.797, 17.608], [-6.682, -4.36, 17.647], [-5.36, -11.696, 17.647], [-9.365, -9.262, 17.604], [-5.351, -6.863, 17.608], [-9.376, -4.457, 17.659], [-5.365, -2.05, 17.674], [-4.016, -9.244, 17.655], [-8.027, -6.815, 17.667], [-4.017, -4.416, 17.691], [-8.027, -2.008, 17.663], [-8.023, -11.642, 17.683], [-2.009, -3.221, 19.793], [-6.017, -0.794, 19.785], [-6.021, -10.437, 19.759], [-10.03, -8.028, 19.741], [-6.021, -5.62, 19.76], [-11.386, -10.476, 19.777], [-7.368, -8.079, 19.773], [-3.359, -5.675, 19.797], [-7.376, -3.254, 19.805], [-3.353, -0.85, 19.808], [-0.649, -0.767, 19.803], [-8.683, -10.382, 19.784], [-4.669, -7.978, 19.763], [-8.683, -5.579, 19.794], [-4.676, -3.165, 19.814], [-8.679, -3.167, 21.952], [-4.658, -0.77, 21.948], [-4.669, -10.404, 21.91], [-8.677, -7.989, 21.906], [-4.67, -5.554, 21.918], [-7.371, -0.867, 21.942], [-7.376, -10.488, 21.915], [-3.354, -8.079, 21.885], [-7.38, -5.643, 21.924], [-3.365, -3.251, 21.959], [-10.029, -10.459, 21.936], [-6.019, -8.016, 21.93], [-2.008, -5.618, 21.965], [-6.024, -3.212, 21.975], [-2.005, -0.806, 21.964]]}}, {"contact_face": "(111)", "contact_strains_percent": [5.9, 1.2], "area_angstrom2": 96.7, "formula": "Al48As54Si54Ti34", "electron_barrier_eV": 0.68, "hole_barrier_eV": 1.31, "interface_energy_J_per_m2": 1.22, "k_mesh": [4, 2, 1], "largest_force_eV_per_angstrom": 0.086, "relaxation_settled": true, "thickest_mixed_layer_angstrom": 0.2, "contact_atoms": 88, "contact_atoms_over_3.6_angstrom_from_the_semiconductors": 58, "structure_from_the_learned_potential": {"lattice_angstrom": [[8.028, 0.0, 0.0], [0.0, 12.041, 0.0], [-3.75, -1.681, 38.032]], "species": ["Si", "Si", "Si", "Si", "Si", "Si", "Si", "Si", "Si", "Si", "Si", "Si", "Ti", "Ti", "Ti", "Ti", "Si", "Ti", "Ti", "Si", "Si", "Ti", "Ti", "Ti", "As", "As", "As", "As", "As", "As", "Al", "Al", "Al", "Al", "Al", "Al", "As", "As", "As", "As", "As", "As", "Al", "Al", "Al", "Al", "Al", "Al", "As", "As", "As", "As", "As", "As", "Al", "Al", "Al", "Al", "Al", "Al", "As", "As", "As", "As", "As", "As", "Al", "Al", "Al", "Al", "Al", "Al", "As", "As", "As", "As", "As", "As", "Al", "Al", "Al", "Al", "Al", "Al", "As", "As", "As", "As", "As", "As", "Al", "Al", "Al", "Al", "Al", "Al", "As", "As", "As", "As", "As", "As", "Al", "Al", "Al", "Al", "Al", "Al", "As", "As", "As", "As", "As", "As", "Al", "Al", "Al", "Al", "Al", "Al", "As", "As", "As", "As", "As", "Ti", "As", "Si", "Ti", "Ti", "Si", "Ti", "Ti", "Si", "Ti", "Ti", "Ti", "Ti", "Si", "Si", "Si", "Si", "Si", "Si", "Si", "Si", "Si", "Si", "Si", "Si", "Si", "Si", "Si", "Si", "Ti", "Ti", "Ti", "Ti", "Ti", "Ti", "Ti", "Ti", "Si", "Si", "Si", "Si", "Si", "Si", "Si", "Si", "Si", "Si", "Si", "Si", "Si", "Si", "Si", "Si", "Ti", "Ti", "Ti", "Ti", "Ti", "Ti", "Ti", "Ti", "Si", "Si", "Si", "Si"], "cartesian_positions_angstrom": [[3.824, 7.583, -15.547], [7.833, 10.606, -15.535], [7.806, 4.555, -15.48], [3.864, 1.55, -15.391], [2.086, 5.783, -15.374], [6.119, 8.723, -15.35], [2.167, 11.721, -15.292], [6.163, 2.625, -15.091], [5.391, 5.592, -14.314], [1.516, 2.465, -14.297], [5.373, 11.711, -14.291], [1.32, 8.638, -14.261], [7.707, 6.682, -14.026], [7.788, 0.656, -14.007], [3.748, 9.641, -13.961], [3.796, 3.694, -13.785], [1.361, 4.623, -13.292], [2.862, 6.713, -13.176], [6.951, 9.642, -13.146], [1.243, 10.744, -13.082], [5.292, 7.646, -13.088], [3.043, 0.492, -13.047], [7.035, 3.756, -13.013], [5.952, 12.018, -11.813], [7.962, 1.803, -11.55], [4.18, 2.174, -11.542], [0.088, 5.934, -11.539], [3.886, 10.363, -11.444], [4.223, 5.704, -11.388], [7.94, 10.127, -10.988], [2.039, 1.96, -10.12], [2.098, 5.975, -10.029], [6.178, 5.985, -9.964], [6.068, 2.091, -9.93], [5.812, 9.968, -9.813], [2.042, 10.118, -9.812], [2.025, 3.96, -8.625], [2.021, 7.99, -8.575], [5.942, 0.037, -8.532], [5.973, 7.945, -8.498], [2.005, 0.099, -8.489], [6.095, 4.035, -8.484], [4.014, 4.0, -7.143], [8.001, 0.02, -7.119], [0.016, 8.031, -7.121], [0.075, 4.002, -7.091], [3.968, 7.985, -7.068], [3.975, 0.039, -7.052], [4.016, 2.037, -5.668], [4.006, 5.982, -5.683], [4.01, 10.028, -5.695], [8.028, 2.003, -5.679], [8.038, 6.027, -5.698], [8.026, 10.041, -5.71], [6.021, 10.034, -4.257], [6.021, 2.007, -4.257], [6.021, 6.021, -4.257], [2.007, 10.034, -4.257], [2.007, 2.007, -4.257], [2.007, 6.021, -4.257], [6.021, 0.0, -2.838], [6.021, 4.014, -2.838], [6.021, 8.028, -2.838], [2.007, 12.041, -2.838], [2.007, 4.014, -2.838], [2.007, 8.028, -2.838], [0.0, 8.028, -1.419], [0.0, 0.0, -1.419], [0.0, 4.014, -1.419], [4.014, 8.028, -1.419], [4.014, 0.0, -1.419], [4.014, 4.014, -1.419], [0.0, 10.034, 0.0], [0.0, 2.007, 0.0], [0.0, 6.021, 0.0], [4.014, 10.034, 0.0], [4.014, 2.007, 0.0], [4.014, 6.021, 0.0], [2.007, 6.021, 1.419], [2.007, 10.034, 1.419], [2.007, 2.007, 1.419], [6.021, 6.021, 1.419], [6.021, 10.034, 1.419], [6.021, 2.007, 1.419], [2.007, 8.028, 2.838], [2.007, 0.0, 2.838], [2.007, 4.014, 2.838], [6.021, 8.028, 2.838], [6.021, 0.0, 2.838], [6.021, 4.014, 2.838], [4.014, 4.014, 4.257], [4.014, 8.028, 4.257], [4.014, 0.0, 4.257], [8.028, 4.014, 4.257], [8.028, 8.028, 4.257], [8.028, 0.0, 4.257], [4.02, 6.022, 5.71], [4.014, 10.003, 5.675], [3.999, 2.026, 5.699], [8.02, 6.007, 5.688], [8.044, 10.03, 5.665], [8.03, 2.04, 5.695], [6.034, 9.956, 7.048], [2.013, 9.952, 7.084], [6.018, 2.13, 7.093], [1.994, 2.08, 7.131], [1.992, 6.028, 7.109], [6.034, 5.987, 7.138], [6.04, 0.011, 8.324], [2.025, 12.009, 8.426], [6.126, 7.993, 8.55], [1.941, 7.995, 8.582], [1.988, 4.077, 8.622], [5.95, 4.052, 8.684], [4.097, 0.228, 9.707], [7.984, 11.836, 9.722], [4.055, 8.023, 9.809], [8.017, 4.085, 10.06], [8.02, 7.923, 10.175], [3.906, 4.184, 10.175], [4.248, 10.17, 10.957], [0.164, 1.775, 11.038], [3.846, 2.008, 11.472], [7.993, 10.086, 11.493], [3.807, 6.407, 11.606], [2.226, 11.764, 11.643], [7.786, 5.89, 11.764], [7.14, 0.787, 12.955], [1.563, 7.634, 13.008], [5.53, 4.872, 13.028], [3.194, 9.676, 13.053], [5.705, 10.652, 13.03], [1.571, 1.846, 13.112], [3.182, 3.826, 13.258], [0.748, 10.778, 13.928], [4.78, 1.738, 13.933], [4.741, 7.758, 13.978], [0.79, 4.753, 13.985], [7.109, 2.857, 14.192], [3.089, 11.861, 14.253], [7.201, 8.72, 14.264], [3.047, 5.926, 14.384], [6.372, 5.794, 15.142], [2.347, 8.67, 15.258], [6.385, 11.707, 15.258], [2.425, 2.634, 15.341], [0.63, 6.864, 15.418], [4.759, 3.829, 15.476], [0.656, 0.834, 15.482], [4.706, 9.828, 15.487], [3.953, 0.818, 16.41], [7.932, 9.837, 16.35], [3.933, 6.838, 16.461], [7.936, 3.834, 16.384], [2.326, 10.839, 16.665], [6.326, 7.825, 16.691], [2.309, 4.807, 16.702], [6.342, 1.816, 16.677], [5.611, 4.852, 17.639], [1.608, 1.819, 17.682], [5.612, 10.871, 17.658], [1.588, 7.857, 17.649], [4.024, 2.806, 17.963], [0.01, 11.822, 17.958], [4.003, 8.844, 17.956], [-0.006, 5.818, 17.921], [3.238, 11.818, 18.883], [7.243, 8.827, 18.87], [3.226, 5.79, 18.88], [7.242, 2.777, 18.877], [5.55, 0.918, 19.145], [1.527, 9.955, 19.143], [5.53, 6.944, 19.124], [1.508, 3.919, 19.135], [4.767, 9.939, 20.05], [0.724, 6.934, 20.031], [4.752, 3.897, 20.048], [0.75, 0.899, 20.094], [3.152, 7.905, 20.328], [7.162, 4.893, 20.316], [3.162, 1.858, 20.387], [7.19, 10.919, 20.374], [6.464, 1.9, 21.343], [2.449, 10.955, 21.344], [6.447, 7.918, 21.316], [2.427, 4.883, 21.31], [4.861, 11.917, 21.613], [0.857, 8.899, 21.62], [4.822, 5.91, 21.576], [0.814, 2.867, 21.64]]}, "structure_relaxed_in_r2scan": {"lattice_angstrom": [[8.028, 0.0, 0.0], [0.0, 12.041, 0.0], [-3.784, -1.715, 38.056]], "species": ["Si", "Si", "Si", "Si", "Si", "Si", "Si", "Si", "Si", "Si", "Si", "Si", "Ti", "Ti", "Ti", "Ti", "Si", "Ti", "Ti", "Si", "Si", "Ti", "Ti", "Ti", "As", "As", "As", "As", "As", "As", "Al", "Al", "Al", "Al", "Al", "Al", "As", "As", "As", "As", "As", "As", "Al", "Al", "Al", "Al", "Al", "Al", "As", "As", "As", "As", "As", "As", "Al", "Al", "Al", "Al", "Al", "Al", "As", "As", "As", "As", "As", "As", "Al", "Al", "Al", "Al", "Al", "Al", "As", "As", "As", "As", "As", "As", "Al", "Al", "Al", "Al", "Al", "Al", "As", "As", "As", "As", "As", "As", "Al", "Al", "Al", "Al", "Al", "Al", "As", "As", "As", "As", "As", "As", "Al", "Al", "Al", "Al", "Al", "Al", "As", "As", "As", "As", "As", "As", "Al", "Al", "Al", "Al", "Al", "Al", "As", "As", "As", "As", "As", "Ti", "As", "Si", "Ti", "Ti", "Si", "Ti", "Ti", "Si", "Ti", "Ti", "Ti", "Ti", "Si", "Si", "Si", "Si", "Si", "Si", "Si", "Si", "Si", "Si", "Si", "Si", "Si", "Si", "Si", "Si", "Ti", "Ti", "Ti", "Ti", "Ti", "Ti", "Ti", "Ti", "Si", "Si", "Si", "Si", "Si", "Si", "Si", "Si", "Si", "Si", "Si", "Si", "Si", "Si", "Si", "Si", "Ti", "Ti", "Ti", "Ti", "Ti", "Ti", "Ti", "Ti", "Si", "Si", "Si", "Si"], "cartesian_positions_angstrom": [[3.857, 7.635, -15.552], [7.838, 10.636, -15.543], [7.753, 4.626, -15.491], [3.897, 1.548, -15.394], [2.149, 5.837, -15.399], [6.148, 8.737, -15.362], [2.193, 11.688, -15.279], [6.194, 2.623, -15.066], [5.411, 5.578, -14.311], [1.574, 2.398, -14.295], [5.384, 11.757, -14.286], [1.328, 8.66, -14.228], [7.697, 6.727, -14.015], [7.798, 0.655, -13.984], [3.759, 9.671, -13.966], [3.798, 3.698, -13.814], [1.359, 4.608, -13.463], [2.855, 6.735, -13.148], [6.961, 9.619, -13.16], [1.24, 10.775, -13.043], [5.277, 7.631, -13.088], [3.079, 0.451, -13.044], [7.048, 3.784, -12.981], [5.892, 11.962, -11.81], [7.902, 1.784, -11.502], [4.15, 2.172, -11.521], [0.14, 5.901, -11.556], [3.871, 10.314, -11.429], [4.239, 5.748, -11.355], [7.936, 10.035, -10.971], [2.006, 1.953, -10.132], [2.128, 5.964, -10.022], [6.217, 5.997, -9.976], [6.031, 2.128, -9.926], [5.806, 9.982, -9.801], [2.039, 10.108, -9.805], [2.017, 3.95, -8.615], [2.02, 7.982, -8.561], [5.932, 0.055, -8.525], [5.983, 7.959, -8.489], [1.992, 0.094, -8.486], [6.082, 4.058, -8.47], [4.004, 4.002, -7.144], [7.988, 0.021, -7.125], [0.016, 8.03, -7.121], [0.069, 4.002, -7.094], [3.975, 7.982, -7.074], [3.969, 0.036, -7.061], [4.015, 2.035, -5.662], [4.004, 5.983, -5.672], [4.01, 10.027, -5.688], [8.026, 2.003, -5.671], [8.038, 6.025, -5.687], [8.024, 10.044, -5.701], [6.021, 10.034, -4.257], [6.021, 2.007, -4.257], [6.021, 6.021, -4.257], [2.007, 10.034, -4.257], [2.007, 2.007, -4.257], [2.007, 6.021, -4.257], [6.021, 0.0, -2.838], [6.021, 4.014, -2.838], [6.021, 8.028, -2.838], [2.007, 12.041, -2.838], [2.007, 4.014, -2.838], [2.007, 8.028, -2.838], [0.0, 8.028, -1.419], [0.0, 0.0, -1.419], [0.0, 4.014, -1.419], [4.014, 8.028, -1.419], [4.014, 0.0, -1.419], [4.014, 4.014, -1.419], [0.0, 10.034, 0.0], [0.0, 2.007, 0.0], [0.0, 6.021, 0.0], [4.014, 10.034, 0.0], [4.014, 2.007, 0.0], [4.014, 6.021, 0.0], [2.007, 6.021, 1.419], [2.007, 10.034, 1.419], [2.007, 2.007, 1.419], [6.021, 6.021, 1.419], [6.021, 10.034, 1.419], [6.021, 2.007, 1.419], [2.007, 8.028, 2.838], [2.007, 0.0, 2.838], [2.007, 4.014, 2.838], [6.021, 8.028, 2.838], [6.021, 0.0, 2.838], [6.021, 4.014, 2.838], [4.014, 4.014, 4.257], [4.014, 8.028, 4.257], [4.014, 0.0, 4.257], [8.028, 4.014, 4.257], [8.028, 8.028, 4.257], [8.028, 0.0, 4.257], [4.014, 6.022, 5.701], [4.011, 10.004, 5.661], [4.002, 2.022, 5.689], [8.015, 6.008, 5.678], [8.05, 10.029, 5.655], [8.039, 2.035, 5.681], [6.033, 9.941, 7.036], [2.017, 9.951, 7.09], [6.027, 2.133, 7.086], [1.999, 2.067, 7.136], [1.985, 6.028, 7.115], [6.029, 5.982, 7.141], [6.07, 0.001, 8.282], [2.049, 12.001, 8.424], [6.128, 7.994, 8.538], [1.923, 7.997, 8.578], [1.981, 4.066, 8.596], [5.95, 4.042, 8.67], [4.151, 0.222, 9.692], [7.988, 11.812, 9.719], [4.046, 8.014, 9.8], [8.024, 4.053, 10.061], [8.002, 7.9, 10.201], [3.89, 4.199, 10.158], [4.261, 10.154, 10.95], [0.149, 1.746, 11.024], [3.858, 2.026, 11.454], [8.016, 10.091, 11.49], [3.806, 6.407, 11.591], [2.257, 11.816, 11.572], [7.772, 5.852, 11.738], [7.111, 0.838, 12.97], [1.575, 7.643, 13.027], [5.517, 4.885, 13.046], [3.167, 9.712, 13.025], [5.728, 10.64, 13.019], [1.572, 1.837, 13.127], [3.152, 3.827, 13.243], [0.755, 10.803, 13.93], [4.767, 1.763, 13.932], [4.728, 7.773, 13.958], [0.789, 4.794, 13.982], [7.102, 2.891, 14.206], [3.11, 11.859, 14.221], [7.189, 8.697, 14.264], [3.054, 5.912, 14.399], [6.364, 5.837, 15.144], [2.338, 8.717, 15.25], [6.37, 11.717, 15.261], [2.427, 2.658, 15.347], [0.631, 6.869, 15.434], [4.778, 3.826, 15.473], [0.656, 0.84, 15.494], [4.704, 9.817, 15.494], [3.953, 0.808, 16.402], [7.926, 9.873, 16.36], [3.969, 6.822, 16.464], [7.978, 3.796, 16.403], [2.333, 10.853, 16.666], [6.342, 7.846, 16.703], [2.312, 4.836, 16.71], [6.341, 1.825, 16.684], [5.608, 4.836, 17.648], [1.593, 1.808, 17.685], [5.618, 10.854, 17.657], [1.587, 7.856, 17.656], [3.994, 2.814, 17.972], [-0.025, 11.853, 17.978], [3.966, 8.873, 17.959], [-0.026, 5.829, 17.933], [3.225, 11.835, 18.88], [7.251, 8.842, 18.887], [3.224, 5.809, 18.893], [7.229, 2.794, 18.89], [5.552, 0.901, 19.166], [1.528, 9.95, 19.156], [5.53, 6.93, 19.142], [1.519, 3.909, 19.149], [4.8, 9.906, 20.062], [0.749, 6.919, 20.035], [4.768, 3.883, 20.069], [0.765, 0.876, 20.113], [3.149, 7.916, 20.343], [7.161, 4.906, 20.348], [3.16, 1.856, 20.414], [7.172, 10.928, 20.404], [6.44, 1.878, 21.398], [2.427, 10.934, 21.364], [6.438, 7.891, 21.332], [2.424, 4.868, 21.338], [4.811, 11.924, 21.634], [0.828, 8.907, 21.652], [4.798, 5.925, 21.597], [0.779, 2.888, 21.636]]}}, {"contact_face": "(001)", "contact_strains_percent": [0.8, -2.5], "area_angstrom2": 96.7, "formula": "Al54As56Si80Ti41", "electron_barrier_eV": 0.81, "hole_barrier_eV": 1.18, "interface_energy_J_per_m2": 1.71, "rough_electron_barriers_at_the_semiconductors_upper_and_lower_faces_from_the_field_in_its_middle_eV": [0.47, 1.15], "k_mesh": [4, 2, 1], "largest_force_eV_per_angstrom": 0.05, "relaxation_settled": true, "thickest_mixed_layer_angstrom": 0.2, "contact_atoms": 121, "contact_atoms_over_3.6_angstrom_from_the_semiconductors": 91, "structure_from_the_learned_potential": {"lattice_angstrom": [[-8.028, 0.0, 0.0], [-4.014, -12.041, 0.0], [2.006, 3.446, 43.52]], "species": ["Ti", "Ti", "Si", "Ti", "Si", "Si", "Si", "Si", "Ti", "Si", "Si", "Si", "Ti", "Si", "Si", "Si", "Si", "Si", "Si", "Si", "Si", "Ti", "Si", "Si", "Ti", "Ti", "Ti", "Ti", "Si", "Si", "As", "As", "Al", "Al", "Al", "Al", "Al", "Al", "As", "As", "As", "As", "As", "As", "Al", "Al", "Al", "Al", "Al", "Al", "As", "As", "As", "As", "As", "As", "Al", "Al", "Al", "Al", "Al", "Al", "As", "As", "As", "As", "As", "As", "Al", "Al", "Al", "Al", "Al", "Al", "As", "As", "As", "As", "As", "As", "Al", "Al", "Al", "Al", "Al", "Al", "As", "As", "As", "As", "As", "As", "Al", "Al", "Al", "Al", "Al", "Al", "As", "As", "As", "As", "As", "As", "Al", "Al", "Al", "Al", "Al", "Al", "As", "As", "As", "As", "As", "As", "Al", "Al", "Al", "Al", "Al", "Al", "As", "As", "As", "As", "As", "As", "Al", "Al", "Al", "Al", "Al", "Al", "As", "As", "As", "As", "As", "Ti", "As", "Ti", "Ti", "Ti", "Ti", "Si", "Si", "Si", "Si", "Si", "Si", "Ti", "Si", "Si", "Si", "Si", "Ti", "Ti", "Si", "Si", "Ti", "Ti", "Ti", "Si", "Si", "Si", "Si", "Si", "Si", "Si", "Si", "Ti", "Ti", "Ti", "Ti", "Ti", "Si", "Si", "Si", "Si", "Si", "Si", "Si", "Si", "Si", "Si", "Ti", "Ti", "Ti", "Ti", "Ti", "Si", "Si", "Si", "Si", "Si", "Si", "Si", "Si", "Si", "Si", "Ti", "Ti", "Ti", "Ti", "Ti", "Si", "Si", "Si", "Si", "Si", "Si", "Si", "Si", "Si", "Si", "Ti", "Ti", "Ti", "Ti", "Ti", "Si", "Si", "Si", "Si", "Si", "Si", "Si", "Si", "Si", "Si"], "cartesian_positions_angstrom": [[-3.993, -5.042, -17.28], [-8.027, -7.477, -17.265], [-9.36, -5.099, -17.256], [-3.99, -0.229, -17.249], [-5.308, -2.638, -17.247], [-6.716, -5.07, -17.251], [-2.671, -7.438, -17.244], [-2.654, -2.602, -17.243], [-8.019, -2.656, -17.241], [-5.308, -7.448, -17.234], [-9.368, -9.923, -17.228], [-6.725, -9.87, -17.215], [-4.014, -9.881, -17.21], [-6.722, -0.244, -17.188], [-1.27, -0.243, -17.167], [-3.527, -3.671, -15.213], [-8.489, -8.877, -15.202], [-8.475, -4.102, -15.201], [-3.54, -8.439, -15.184], [-4.714, -1.466, -15.116], [-4.753, -6.212, -15.112], [-6.001, -3.875, -15.11], [-7.262, -6.288, -15.104], [-7.22, -1.496, -15.096], [-6.021, -8.617, -15.076], [-10.023, -6.26, -15.064], [-1.992, -1.465, -15.031], [-10.018, -11.094, -15.008], [-4.798, -11.052, -14.994], [-7.314, -11.107, -14.992], [-1.984, -3.782, -13.459], [-10.041, -8.744, -13.441], [-11.493, -11.916, -12.827], [-8.56, -11.939, -12.777], [-7.47, -8.086, -12.775], [-4.6, -4.069, -12.759], [-7.393, -3.936, -12.736], [-4.633, -8.215, -12.718], [-7.946, -6.019, -11.445], [-4.086, -1.974, -11.442], [-4.087, -6.11, -11.442], [-7.959, -1.907, -11.424], [-7.974, -10.047, -11.279], [-4.059, -10.099, -11.238], [-10.03, -6.036, -10.075], [-2.015, -1.977, -10.053], [-10.023, -9.984, -9.903], [-6.018, -6.054, -9.917], [-6.015, -1.941, -9.91], [-6.028, -10.129, -9.819], [-2.007, -4.016, -8.638], [-10.031, -7.964, -8.529], [-6.02, -4.003, -8.544], [-6.024, -8.052, -8.486], [-10.027, -12.0, -8.478], [-2.013, -0.093, -8.462], [-8.044, -4.014, -7.146], [-3.997, -4.013, -7.145], [-4.007, -8.013, -7.092], [-8.034, -8.012, -7.087], [-8.021, -0.015, -7.071], [-4.02, -0.016, -7.059], [-8.032, -6.002, -5.683], [-8.028, -2.03, -5.678], [-4.009, -6.003, -5.685], [-4.013, -2.033, -5.673], [-8.028, -10.028, -5.672], [-4.012, -10.03, -5.676], [-6.021, -10.034, -4.257], [-6.021, -6.021, -4.257], [-10.034, -10.034, -4.257], [-2.007, -6.021, -4.257], [-2.007, -2.007, -4.257], [-6.021, -2.007, -4.257], [-6.021, -8.028, -2.838], [-6.021, -4.014, -2.838], [-10.034, -8.028, -2.838], [-2.007, -4.014, -2.838], [-2.007, 0.0, -2.838], [-6.021, 0.0, -2.838], [-4.014, -12.041, -1.419], [-4.014, -8.028, -1.419], [-8.028, -12.041, -1.419], [-8.028, -8.028, -1.419], [-8.028, -4.014, -1.419], [-4.014, -4.014, -1.419], [-4.014, -10.034, 0.0], [-4.014, -6.021, 0.0], [-8.028, -10.034, 0.0], [-8.028, -6.021, 0.0], [-8.028, -2.007, 0.0], [-4.014, -2.007, 0.0], [-6.021, -2.007, 1.419], [-10.034, -10.034, 1.419], [-2.007, -2.007, 1.419], [-6.021, -10.034, 1.419], [-6.021, -6.021, 1.419], [-2.007, -6.021, 1.419], [-10.034, -12.041, 2.838], [-10.034, -8.028, 2.838], [-6.021, -12.041, 2.838], [-6.021, -8.028, 2.838], [-6.021, -4.014, 2.838], [-2.007, -4.014, 2.838], [-4.014, -4.014, 4.257], [-8.028, -12.041, 4.257], [-8.028, -4.014, 4.257], [-4.014, -12.041, 4.257], [-4.014, -8.028, 4.257], [-8.028, -8.028, 4.257], [-4.022, -2.001, 5.704], [-8.027, -10.035, 5.667], [-8.025, -2.007, 5.703], [-4.014, -10.035, 5.677], [-4.016, -6.021, 5.705], [-8.02, -6.027, 5.703], [-10.028, -10.008, 7.068], [-6.027, -10.058, 7.068], [-2.01, -1.932, 7.098], [-10.03, -6.092, 7.099], [-6.019, -6.049, 7.127], [-6.025, -1.977, 7.127], [-2.005, -4.012, 8.455], [-10.034, -11.98, 8.514], [-6.022, -8.088, 8.514], [-6.023, -4.013, 8.573], [-6.027, -11.997, 8.591], [-10.026, -8.071, 8.59], [-3.913, -4.087, 9.922], [-8.128, -3.936, 9.929], [-4.051, -8.128, 9.952], [-12.004, -11.928, 9.956], [-8.075, -12.009, 9.976], [-7.98, -8.06, 9.979], [-4.164, -2.043, 11.335], [-7.869, -5.985, 11.338], [-4.271, -6.15, 11.347], [-7.766, -1.864, 11.352], [-8.02, -10.037, 11.513], [-6.021, -4.011, 11.559], [-4.01, -10.024, 11.694], [-5.971, -1.691, 13.4], [-6.07, -6.334, 13.402], [-6.068, -11.139, 13.441], [-9.989, -8.924, 13.443], [-3.183, -6.396, 13.455], [-0.832, -1.625, 13.458], [-3.241, -1.49, 13.465], [-8.801, -6.531, 13.47], [-4.992, -8.696, 13.544], [-11.071, -11.366, 13.546], [-2.008, -4.012, 13.566], [-7.4, -8.668, 13.571], [-8.659, -11.394, 13.572], [-4.659, -4.07, 13.639], [-7.383, -3.957, 13.64], [-3.995, -7.627, 15.603], [-8.043, -0.401, 15.606], [-5.305, -10.035, 15.622], [-10.748, -10.033, 15.622], [-3.976, -2.78, 15.644], [-8.061, -5.247, 15.646], [-8.027, -10.034, 15.646], [-6.684, -2.798, 15.649], [-5.354, -5.23, 15.651], [-2.703, -0.34, 15.664], [-9.336, -7.685, 15.667], [-6.697, -7.576, 15.669], [-5.343, -0.451, 15.671], [-1.281, -2.816, 15.685], [-2.729, -5.21, 15.686], [-6.012, -8.828, 17.777], [-10.038, -11.239, 17.777], [-2.009, -1.595, 17.784], [-6.019, -4.014, 17.79], [-10.028, -6.432, 17.785], [-3.304, -8.825, 17.767], [-7.32, -11.22, 17.783], [-7.325, -1.591, 17.768], [-3.307, -4.008, 17.781], [-7.315, -6.41, 17.793], [-8.733, -8.847, 17.786], [-4.721, -11.242, 17.767], [-4.725, -1.618, 17.794], [-8.736, -4.02, 17.783], [-4.714, -6.436, 17.769], [-4.008, -10.036, 19.898], [-4.005, -0.401, 19.902], [-8.019, -2.812, 19.897], [-4.008, -5.223, 19.9], [-8.024, -7.63, 19.905], [-6.722, -10.029, 19.906], [-6.723, -0.401, 19.903], [-2.705, -2.811, 19.905], [-6.724, -5.219, 19.912], [-2.713, -7.632, 19.906], [-9.324, -10.041, 19.909], [-1.29, -0.4, 19.901], [-5.306, -2.816, 19.914], [-9.323, -5.223, 19.909], [-5.306, -7.629, 19.905], [-6.01, -11.237, 22.024], [-6.014, -1.607, 22.027], [-2.004, -4.02, 22.029], [-6.016, -6.426, 22.029], [-10.027, -8.832, 22.034], [-11.324, -11.235, 22.03], [-3.3, -1.605, 22.024], [-7.319, -4.02, 22.027], [-3.302, -6.428, 22.037], [-7.312, -8.834, 22.029], [-8.73, -11.239, 22.03], [-0.7, -1.606, 22.022], [-4.718, -4.023, 22.032], [-8.736, -6.428, 22.036], [-4.714, -8.827, 22.032], [-8.017, -0.404, 24.148], [-4.0, -2.816, 24.141], [-8.016, -5.229, 24.156], [-4.001, -7.635, 24.173], [-8.023, -10.032, 24.155], [-2.709, -0.396, 24.14], [-6.709, -2.829, 24.138], [-2.704, -5.231, 24.168], [-6.72, -7.64, 24.148], [-10.737, -10.036, 24.169], [-5.302, -0.402, 24.153], [-1.292, -2.81, 24.139], [-5.294, -5.235, 24.157], [-9.315, -7.626, 24.174], [-5.308, -10.027, 24.148]]}, "structure_relaxed_in_r2scan": {"lattice_angstrom": [[-8.028, 0.0, 0.0], [-4.014, -12.041, 0.0], [1.992, 3.458, 43.62]], "species": ["Ti", "Ti", "Si", "Ti", "Si", "Si", "Si", "Si", "Ti", "Si", "Si", "Si", "Ti", "Si", "Si", "Si", "Si", "Si", "Si", "Si", "Si", "Ti", "Si", "Si", "Ti", "Ti", "Ti", "Ti", "Si", "Si", "As", "As", "Al", "Al", "Al", "Al", "Al", "Al", "As", "As", "As", "As", "As", "As", "Al", "Al", "Al", "Al", "Al", "Al", "As", "As", "As", "As", "As", "As", "Al", "Al", "Al", "Al", "Al", "Al", "As", "As", "As", "As", "As", "As", "Al", "Al", "Al", "Al", "Al", "Al", "As", "As", "As", "As", "As", "As", "Al", "Al", "Al", "Al", "Al", "Al", "As", "As", "As", "As", "As", "As", "Al", "Al", "Al", "Al", "Al", "Al", "As", "As", "As", "As", "As", "As", "Al", "Al", "Al", "Al", "Al", "Al", "As", "As", "As", "As", "As", "As", "Al", "Al", "Al", "Al", "Al", "Al", "As", "As", "As", "As", "As", "As", "Al", "Al", "Al", "Al", "Al", "Al", "As", "As", "As", "As", "As", "Ti", "As", "Ti", "Ti", "Ti", "Ti", "Si", "Si", "Si", "Si", "Si", "Si", "Ti", "Si", "Si", "Si", "Si", "Ti", "Ti", "Si", "Si", "Ti", "Ti", "Ti", "Si", "Si", "Si", "Si", "Si", "Si", "Si", "Si", "Ti", "Ti", "Ti", "Ti", "Ti", "Si", "Si", "Si", "Si", "Si", "Si", "Si", "Si", "Si", "Si", "Ti", "Ti", "Ti", "Ti", "Ti", "Si", "Si", "Si", "Si", "Si", "Si", "Si", "Si", "Si", "Si", "Ti", "Ti", "Ti", "Ti", "Ti", "Si", "Si", "Si", "Si", "Si", "Si", "Si", "Si", "Si", "Si", "Ti", "Ti", "Ti", "Ti", "Ti", "Si", "Si", "Si", "Si", "Si", "Si", "Si", "Si", "Si", "Si"], "cartesian_positions_angstrom": [[-3.983, -5.047, -17.331], [-8.02, -7.487, -17.313], [-9.344, -5.086, -17.314], [-3.974, -0.235, -17.302], [-5.3, -2.627, -17.288], [-6.703, -5.078, -17.301], [-2.666, -7.475, -17.302], [-2.651, -2.646, -17.294], [-8.014, -2.674, -17.288], [-5.301, -7.444, -17.285], [-9.36, -9.91, -17.266], [-6.721, -9.896, -17.25], [-4.005, -9.885, -17.235], [-6.703, -0.264, -17.243], [-1.263, -0.241, -17.223], [-3.543, -3.673, -15.245], [-8.482, -8.862, -15.222], [-8.466, -4.11, -15.221], [-3.545, -8.437, -15.216], [-4.668, -1.421, -15.154], [-4.737, -6.2, -15.178], [-6.008, -3.865, -15.128], [-7.281, -6.296, -15.173], [-7.23, -1.488, -15.147], [-6.021, -8.594, -15.101], [-10.018, -6.271, -15.144], [-1.99, -1.489, -15.102], [-10.027, -11.084, -15.05], [-4.78, -11.084, -15.012], [-7.335, -11.144, -15.03], [-1.998, -3.859, -13.495], [-10.038, -8.623, -13.476], [-11.49, -11.885, -12.825], [-8.578, -11.973, -12.809], [-7.475, -8.055, -12.794], [-4.583, -4.09, -12.775], [-7.431, -3.894, -12.746], [-4.596, -8.221, -12.708], [-7.941, -6.002, -11.435], [-4.116, -1.982, -11.429], [-4.093, -6.114, -11.414], [-7.984, -1.873, -11.415], [-7.961, -10.055, -11.312], [-4.053, -10.1, -11.203], [-10.026, -6.03, -10.066], [-2.038, -1.975, -10.049], [-10.001, -9.973, -9.91], [-6.025, -6.052, -9.9], [-6.037, -1.934, -9.903], [-6.038, -10.133, -9.82], [-2.015, -4.009, -8.628], [-10.021, -7.963, -8.521], [-6.032, -3.997, -8.532], [-6.028, -8.055, -8.48], [-10.023, -11.99, -8.475], [-2.025, -0.091, -8.455], [-8.053, -4.011, -7.14], [-4.004, -4.011, -7.144], [-4.006, -8.014, -7.099], [-8.032, -8.011, -7.082], [-8.023, -0.008, -7.079], [-4.024, -0.016, -7.055], [-8.032, -6.0, -5.675], [-8.028, -2.022, -5.675], [-4.01, -6.004, -5.682], [-4.014, -2.033, -5.666], [-8.029, -10.028, -5.665], [-4.013, -10.027, -5.674], [-6.021, -10.034, -4.257], [-6.021, -6.021, -4.257], [-10.034, -10.034, -4.257], [-2.007, -6.021, -4.257], [-2.007, -2.007, -4.257], [-6.021, -2.007, -4.257], [-6.021, -8.028, -2.838], [-6.021, -4.014, -2.838], [-10.034, -8.028, -2.838], [-2.007, -4.014, -2.838], [-2.007, 0.0, -2.838], [-6.021, 0.0, -2.838], [-4.014, -12.041, -1.419], [-4.014, -8.028, -1.419], [-8.028, -12.041, -1.419], [-8.028, -8.028, -1.419], [-8.028, -4.014, -1.419], [-4.014, -4.014, -1.419], [-4.014, -10.034, 0.0], [-4.014, -6.021, 0.0], [-8.028, -10.034, 0.0], [-8.028, -6.021, 0.0], [-8.028, -2.007, 0.0], [-4.014, -2.007, 0.0], [-6.021, -2.007, 1.419], [-10.034, -10.034, 1.419], [-2.007, -2.007, 1.419], [-6.021, -10.034, 1.419], [-6.021, -6.021, 1.419], [-2.007, -6.021, 1.419], [-10.034, -12.041, 2.838], [-10.034, -8.028, 2.838], [-6.021, -12.041, 2.838], [-6.021, -8.028, 2.838], [-6.021, -4.014, 2.838], [-2.007, -4.014, 2.838], [-4.014, -4.014, 4.257], [-8.028, -12.041, 4.257], [-8.028, -4.014, 4.257], [-4.014, -12.041, 4.257], [-4.014, -8.028, 4.257], [-8.028, -8.028, 4.257], [-4.024, -1.998, 5.693], [-8.027, -10.034, 5.654], [-8.016, -2.005, 5.693], [-4.013, -10.034, 5.671], [-4.023, -6.022, 5.692], [-8.016, -6.029, 5.692], [-10.021, -10.005, 7.065], [-6.032, -10.064, 7.065], [-2.006, -1.928, 7.087], [-10.032, -6.099, 7.087], [-6.019, -6.04, 7.135], [-6.02, -1.986, 7.137], [-2.004, -4.014, 8.406], [-10.014, -11.974, 8.491], [-6.037, -8.093, 8.488], [-6.019, -4.014, 8.571], [-6.022, -12.001, 8.581], [-10.029, -8.068, 8.58], [-3.869, -4.099, 9.906], [-8.167, -3.929, 9.907], [-4.067, -8.127, 9.933], [-11.985, -11.942, 9.936], [-8.067, -12.029, 9.983], [-7.982, -8.038, 9.981], [-4.148, -2.073, 11.309], [-7.887, -5.955, 11.312], [-4.303, -6.153, 11.301], [-7.732, -1.877, 11.301], [-8.023, -10.031, 11.475], [-6.016, -4.015, 11.518], [-4.008, -10.034, 11.679], [-5.955, -1.697, 13.413], [-6.078, -6.334, 13.413], [-6.041, -11.136, 13.456], [-10.002, -8.939, 13.456], [-3.21, -6.331, 13.426], [-0.798, -1.702, 13.424], [-3.223, -1.481, 13.462], [-8.81, -6.545, 13.466], [-4.995, -8.654, 13.523], [-11.048, -11.417, 13.522], [-2.005, -4.015, 13.69], [-7.412, -8.673, 13.566], [-8.633, -11.396, 13.572], [-4.676, -4.099, 13.621], [-7.359, -3.935, 13.62], [-3.99, -7.622, 15.593], [-8.041, -0.41, 15.588], [-5.298, -10.008, 15.618], [-10.744, -10.066, 15.621], [-3.958, -2.784, 15.637], [-8.073, -5.247, 15.638], [-8.021, -10.035, 15.638], [-6.669, -2.815, 15.648], [-5.361, -5.218, 15.65], [-2.696, -0.349, 15.667], [-9.334, -7.682, 15.67], [-6.697, -7.589, 15.659], [-5.334, -0.44, 15.659], [-1.265, -2.801, 15.736], [-2.739, -5.232, 15.739], [-6.005, -8.825, 17.788], [-10.034, -11.245, 17.792], [-2.008, -1.592, 17.814], [-6.016, -4.014, 17.805], [-10.022, -6.44, 17.821], [-3.285, -8.836, 17.778], [-7.324, -11.224, 17.788], [-7.32, -1.599, 17.785], [-3.312, -4.007, 17.813], [-7.314, -6.411, 17.802], [-8.716, -8.846, 17.792], [-4.727, -11.235, 17.775], [-4.717, -1.621, 17.8], [-8.72, -4.024, 17.814], [-4.707, -6.427, 17.79], [-4.006, -10.036, 19.933], [-4.003, -0.402, 19.925], [-8.015, -2.807, 19.939], [-4.006, -5.227, 19.947], [-8.023, -7.627, 19.932], [-6.71, -10.025, 19.923], [-6.712, -0.398, 19.925], [-2.692, -2.806, 19.937], [-6.71, -5.217, 19.936], [-2.707, -7.632, 19.936], [-9.331, -10.043, 19.929], [-1.291, -0.4, 19.922], [-5.313, -2.817, 19.937], [-9.33, -5.228, 19.941], [-5.314, -7.631, 19.926], [-6.009, -11.235, 22.046], [-6.015, -1.607, 22.054], [-2.004, -4.02, 22.056], [-6.01, -6.424, 22.058], [-10.024, -8.834, 22.063], [-11.328, -11.238, 22.06], [-3.31, -1.604, 22.055], [-7.325, -4.024, 22.057], [-3.306, -6.434, 22.076], [-7.318, -8.833, 22.059], [-8.714, -11.237, 22.055], [-0.692, -1.601, 22.055], [-4.708, -4.016, 22.065], [-8.718, -6.428, 22.068], [-4.7, -8.825, 22.064], [-8.021, -0.402, 24.182], [-4.002, -2.811, 24.181], [-8.012, -5.227, 24.192], [-4.007, -7.632, 24.218], [-8.024, -10.027, 24.19], [-2.706, -0.392, 24.178], [-6.712, -2.82, 24.175], [-2.702, -5.228, 24.21], [-6.718, -7.63, 24.191], [-10.739, -10.033, 24.204], [-5.308, -0.394, 24.182], [-1.291, -2.81, 24.173], [-5.299, -5.234, 24.202], [-9.313, -7.624, 24.216], [-5.314, -10.031, 24.189]]}}, {"contact_face": "(010)", "contact_strains_percent": [-0.9, -4.2], "area_angstrom2": 96.7, "formula": "Al48As54Si66Ti35", "electron_barrier_eV": 0.83, "hole_barrier_eV": 1.17, "interface_energy_J_per_m2": 1.52, "rough_electron_barriers_at_the_semiconductors_upper_and_lower_faces_from_the_field_in_its_middle_eV": [0.97, 0.68], "k_mesh": [4, 2, 1], "largest_force_eV_per_angstrom": 0.104, "relaxation_settled": true, "thickest_mixed_layer_angstrom": 0.0, "contact_atoms": 101, "contact_atoms_over_3.6_angstrom_from_the_semiconductors": 66, "structure_from_the_learned_potential": {"lattice_angstrom": [[-8.028, 0.0, 0.0], [-4.014, -12.041, 0.0], [-1.994, 0.375, 38.726]], "species": ["Ti", "Ti", "Ti", "Ti", "Ti", "Si", "Si", "Si", "Si", "Si", "Si", "Si", "Si", "Si", "Si", "Ti", "Ti", "Ti", "Ti", "Ti", "Si", "Si", "Si", "As", "As", "As", "As", "As", "As", "Al", "Al", "Al", "Al", "Al", "Al", "As", "As", "As", "As", "As", "As", "Al", "Al", "Al", "Al", "Al", "Al", "As", "As", "As", "As", "As", "As", "Al", "Al", "Al", "Al", "Al", "Al", "As", "As", "As", "As", "As", "As", "Al", "Al", "Al", "Al", "Al", "Al", "As", "As", "As", "As", "As", "As", "Al", "Al", "Al", "Al", "Al", "Al", "As", "As", "As", "As", "As", "As", "Al", "Al", "Al", "Al", "Al", "Al", "As", "As", "As", "As", "As", "As", "Al", "Al", "Al", "Al", "Al", "Al", "As", "As", "As", "As", "As", "As", "Al", "Al", "Al", "Al", "Al", "Al", "As", "As", "As", "As", "As", "As", "Si", "Si", "Si", "Ti", "Ti", "Ti", "Ti", "Ti", "Si", "Si", "Si", "Si", "Si", "Si", "Si", "Si", "Si", "Si", "Ti", "Ti", "Ti", "Ti", "Ti", "Si", "Si", "Si", "Si", "Si", "Si", "Si", "Si", "Si", "Si", "Ti", "Ti", "Ti", "Ti", "Ti", "Si", "Si", "Si", "Si", "Si", "Si", "Si", "Si", "Si", "Si", "Ti", "Ti", "Ti", "Ti", "Ti", "Si", "Si", "Si", "Si", "Si", "Si", "Si", "Si", "Si", "Si", "Ti", "Ti", "Ti", "Ti", "Ti", "Si", "Si", "Si", "Si", "Si", "Si", "Si", "Si", "Si", "Si"], "cartesian_positions_angstrom": [[-4.038, -5.576, -15.216], [-4.029, -10.413, -15.216], [-8.047, -7.995, -15.184], [-4.027, -0.741, -15.17], [-8.054, -3.207, -15.169], [-4.056, -3.142, -14.554], [-8.029, -0.804, -14.547], [-4.032, -7.994, -14.552], [-8.058, -5.608, -14.519], [-8.037, -10.383, -14.513], [-10.087, -6.821, -13.926], [-6.005, -9.168, -13.928], [-10.068, -11.62, -13.898], [-6.026, -4.372, -13.895], [-2.025, -1.974, -13.884], [-10.142, -9.233, -13.107], [-5.948, -6.757, -13.109], [-5.804, -11.54, -13.098], [-6.043, -1.977, -13.093], [-2.286, -4.443, -13.091], [-8.044, -8.0, -12.551], [-3.984, -0.521, -12.523], [-8.093, -3.467, -12.518], [-4.051, -10.093, -11.526], [-3.982, -5.982, -11.526], [-8.07, -10.293, -11.396], [-7.988, -5.724, -11.382], [-4.057, -2.589, -11.309], [-7.965, -1.415, -11.285], [-5.968, -9.976, -9.987], [-2.063, -6.077, -9.986], [-2.005, -2.002, -9.97], [-10.157, -10.184, -9.959], [-5.9, -5.88, -9.954], [-6.011, -2.021, -9.84], [-10.026, -8.097, -8.602], [-6.038, -7.962, -8.598], [-6.032, -12.013, -8.554], [-1.995, -4.038, -8.556], [-5.972, -0.026, -8.448], [-6.062, -4.001, -8.438], [-4.016, -8.028, -7.147], [-8.032, -8.028, -7.137], [-0.011, -0.014, -7.102], [-3.998, -4.0, -7.096], [-7.981, -12.017, -7.056], [-8.074, -4.036, -7.056], [-8.036, -6.049, -5.68], [-8.038, -2.011, -5.679], [-4.009, -6.027, -5.706], [-4.003, -2.002, -5.677], [-8.02, -10.007, -5.68], [-4.018, -10.03, -5.708], [-6.021, -10.034, -4.257], [-6.021, -6.021, -4.257], [-10.034, -10.034, -4.257], [-2.007, -6.021, -4.257], [-2.007, -2.007, -4.257], [-6.021, -2.007, -4.257], [-6.021, -8.028, -2.838], [-6.021, -4.014, -2.838], [-10.034, -8.028, -2.838], [-2.007, -4.014, -2.838], [-2.007, 0.0, -2.838], [-6.021, 0.0, -2.838], [-4.014, -12.041, -1.419], [-4.014, -8.028, -1.419], [-8.028, -12.041, -1.419], [-8.028, -8.028, -1.419], [-8.028, -4.014, -1.419], [-4.014, -4.014, -1.419], [-4.014, -10.034, 0.0], [-4.014, -6.021, 0.0], [-8.028, -10.034, 0.0], [-8.028, -6.021, 0.0], [-8.028, -2.007, 0.0], [-4.014, -2.007, 0.0], [-6.021, -2.007, 1.419], [-10.034, -10.034, 1.419], [-2.007, -2.007, 1.419], [-6.021, -10.034, 1.419], [-6.021, -6.021, 1.419], [-2.007, -6.021, 1.419], [-10.034, -12.041, 2.838], [-10.034, -8.028, 2.838], [-6.021, -12.041, 2.838], [-6.021, -8.028, 2.838], [-6.021, -4.014, 2.838], [-2.007, -4.014, 2.838], [-4.014, -4.014, 4.257], [-8.028, -12.041, 4.257], [-8.028, -4.014, 4.257], [-4.014, -12.041, 4.257], [-4.014, -8.028, 4.257], [-8.028, -8.028, 4.257], [-4.012, -2.018, 5.687], [-8.03, -10.034, 5.676], [-8.033, -2.022, 5.693], [-4.011, -10.035, 5.676], [-4.014, -6.01, 5.686], [-8.022, -6.006, 5.693], [-6.021, -10.034, 7.077], [-10.035, -10.034, 7.088], [-6.019, -2.047, 7.102], [-2.008, -5.978, 7.104], [-2.012, -2.052, 7.116], [-6.014, -5.975, 7.114], [-2.016, -0.015, 8.484], [-6.008, -8.01, 8.484], [-6.038, -0.027, 8.489], [-10.014, -8.001, 8.49], [-6.0, -4.004, 8.613], [-2.024, -4.024, 8.616], [-4.032, -0.005, 9.877], [-3.994, -8.014, 9.876], [-4.029, -12.036, 9.896], [-8.008, -8.025, 9.897], [-8.024, -4.012, 10.043], [-4.013, -4.01, 10.123], [-8.13, -10.056, 11.282], [-3.913, -10.007, 11.283], [-7.997, -1.915, 11.445], [-8.062, -6.109, 11.449], [-4.061, -1.88, 11.498], [-3.969, -6.141, 11.499], [-6.023, -10.025, 12.495], [-6.056, -5.068, 12.496], [-1.972, -2.95, 12.504], [-1.969, -5.336, 13.13], [-6.064, -2.684, 13.132], [-10.038, -10.033, 13.154], [-1.984, -0.49, 13.174], [-6.049, -7.528, 13.178], [-8.032, -4.009, 14.026], [-3.984, -11.296, 14.04], [-8.068, -8.762, 14.04], [-4.044, -1.566, 14.116], [-3.99, -6.448, 14.116], [-4.016, -4.007, 14.313], [-8.05, -11.216, 14.396], [-3.997, -8.843, 14.396], [-8.013, -1.62, 14.518], [-8.049, -6.399, 14.518], [-6.025, -10.028, 15.2], [-2.021, -2.799, 15.234], [-6.014, -5.217, 15.232], [-6.021, -0.39, 15.309], [-10.042, -7.628, 15.308], [-6.015, -2.813, 15.958], [-2.02, -0.39, 15.944], [-10.038, -10.03, 15.993], [-6.017, -7.627, 15.942], [-2.023, -5.205, 15.957], [-8.033, -4.007, 16.586], [-4.012, -1.6, 16.651], [-4.034, -11.234, 16.586], [-8.016, -8.824, 16.588], [-4.026, -6.415, 16.65], [-8.033, -6.414, 17.29], [-4.019, -4.008, 17.259], [-8.033, -1.602, 17.294], [-8.032, -11.235, 17.266], [-4.018, -8.822, 17.264], [-6.029, -5.207, 18.067], [-2.011, -2.809, 18.07], [-6.028, -0.394, 18.076], [-6.024, -10.03, 18.06], [-10.037, -7.625, 18.075], [-6.024, -2.803, 18.617], [-2.013, -0.398, 18.613], [-10.038, -10.03, 18.619], [-6.024, -7.621, 18.607], [-2.015, -5.215, 18.613], [-4.019, -1.598, 19.409], [-4.019, -11.237, 19.409], [-8.031, -8.822, 19.408], [-4.021, -6.416, 19.407], [-8.035, -4.006, 19.409], [-4.023, -4.008, 20.07], [-8.033, -1.601, 20.083], [-8.032, -11.232, 20.071], [-4.017, -8.828, 20.067], [-8.036, -6.414, 20.071], [-6.029, -5.21, 20.748], [-2.016, -2.801, 20.757], [-6.023, -0.396, 20.759], [-6.022, -10.03, 20.744], [-10.041, -7.619, 20.759], [-6.027, -7.62, 21.406], [-2.018, -5.21, 21.408], [-6.03, -2.803, 21.421], [-2.012, -0.395, 21.419], [-10.037, -10.028, 21.41], [-4.023, -6.423, 22.242], [-8.044, -3.999, 22.245], [-4.021, -1.6, 22.268], [-4.012, -11.242, 22.245], [-8.032, -8.817, 22.24], [-4.025, -4.007, 22.727], [-8.035, -1.6, 22.74], [-8.028, -11.234, 22.726], [-4.017, -8.828, 22.725], [-8.036, -6.414, 22.726]]}, "structure_relaxed_in_r2scan": {"lattice_angstrom": [[-8.028, 0.0, 0.0], [-4.014, -12.041, 0.0], [-1.997, 0.384, 38.736]], "species": ["Ti", "Ti", "Ti", "Ti", "Ti", "Si", "Si", "Si", "Si", "Si", "Si", "Si", "Si", "Si", "Si", "Ti", "Ti", "Ti", "Ti", "Ti", "Si", "Si", "Si", "As", "As", "As", "As", "As", "As", "Al", "Al", "Al", "Al", "Al", "Al", "As", "As", "As", "As", "As", "As", "Al", "Al", "Al", "Al", "Al", "Al", "As", "As", "As", "As", "As", "As", "Al", "Al", "Al", "Al", "Al", "Al", "As", "As", "As", "As", "As", "As", "Al", "Al", "Al", "Al", "Al", "Al", "As", "As", "As", "As", "As", "As", "Al", "Al", "Al", "Al", "Al", "Al", "As", "As", "As", "As", "As", "As", "Al", "Al", "Al", "Al", "Al", "Al", "As", "As", "As", "As", "As", "As", "Al", "Al", "Al", "Al", "Al", "Al", "As", "As", "As", "As", "As", "As", "Al", "Al", "Al", "Al", "Al", "Al", "As", "As", "As", "As", "As", "As", "Si", "Si", "Si", "Ti", "Ti", "Ti", "Ti", "Ti", "Si", "Si", "Si", "Si", "Si", "Si", "Si", "Si", "Si", "Si", "Ti", "Ti", "Ti", "Ti", "Ti", "Si", "Si", "Si", "Si", "Si", "Si", "Si", "Si", "Si", "Si", "Ti", "Ti", "Ti", "Ti", "Ti", "Si", "Si", "Si", "Si", "Si", "Si", "Si", "Si", "Si", "Si", "Ti", "Ti", "Ti", "Ti", "Ti", "Si", "Si", "Si", "Si", "Si", "Si", "Si", "Si", "Si", "Si", "Ti", "Ti", "Ti", "Ti", "Ti", "Si", "Si", "Si", "Si", "Si", "Si", "Si", "Si", "Si", "Si"], "cartesian_positions_angstrom": [[-4.033, -5.58, -15.195], [-4.027, -10.426, -15.194], [-8.045, -8.003, -15.175], [-4.027, -0.743, -15.162], [-8.042, -3.222, -15.164], [-4.064, -3.146, -14.614], [-8.01, -0.819, -14.609], [-4.029, -8.002, -14.619], [-8.053, -5.624, -14.529], [-8.035, -10.383, -14.528], [-10.079, -6.829, -13.892], [-6.007, -9.176, -13.893], [-10.051, -11.627, -13.855], [-6.035, -4.386, -13.862], [-2.022, -1.984, -13.888], [-10.184, -9.225, -13.083], [-5.9, -6.778, -13.09], [-5.748, -11.573, -13.101], [-6.037, -1.988, -13.136], [-2.326, -4.435, -13.105], [-8.04, -7.999, -12.545], [-3.963, -0.542, -12.529], [-8.117, -3.445, -12.529], [-4.102, -9.992, -11.492], [-3.929, -6.086, -11.5], [-8.076, -10.288, -11.407], [-7.984, -5.734, -11.395], [-4.017, -2.602, -11.31], [-8.029, -1.392, -11.304], [-5.995, -9.982, -9.96], [-2.039, -6.066, -9.962], [-2.009, -2.003, -9.941], [-10.181, -10.143, -9.963], [-5.872, -5.912, -9.964], [-6.021, -2.007, -9.9], [-10.021, -8.09, -8.574], [-6.038, -7.962, -8.572], [-6.043, -12.014, -8.535], [-1.988, -4.036, -8.536], [-5.984, -0.023, -8.474], [-6.056, -3.991, -8.474], [-4.014, -8.027, -7.141], [-8.03, -8.027, -7.126], [-0.012, -0.012, -7.109], [-4.002, -3.998, -7.107], [-8.002, -12.018, -7.063], [-8.054, -4.035, -7.066], [-8.034, -6.042, -5.672], [-8.034, -2.009, -5.675], [-4.012, -6.023, -5.698], [-4.007, -2.002, -5.674], [-8.022, -10.01, -5.672], [-4.016, -10.031, -5.699], [-6.021, -10.034, -4.257], [-6.021, -6.021, -4.257], [-10.034, -10.034, -4.257], [-2.007, -6.021, -4.257], [-2.007, -2.007, -4.257], [-6.021, -2.007, -4.257], [-6.021, -8.028, -2.838], [-6.021, -4.014, -2.838], [-10.034, -8.028, -2.838], [-2.007, -4.014, -2.838], [-2.007, 0.0, -2.838], [-6.021, 0.0, -2.838], [-4.014, -12.041, -1.419], [-4.014, -8.028, -1.419], [-8.028, -12.041, -1.419], [-8.028, -8.028, -1.419], [-8.028, -4.014, -1.419], [-4.014, -4.014, -1.419], [-4.014, -10.034, 0.0], [-4.014, -6.021, 0.0], [-8.028, -10.034, 0.0], [-8.028, -6.021, 0.0], [-8.028, -2.007, 0.0], [-4.014, -2.007, 0.0], [-6.021, -2.007, 1.419], [-10.034, -10.034, 1.419], [-2.007, -2.007, 1.419], [-6.021, -10.034, 1.419], [-6.021, -6.021, 1.419], [-2.007, -6.021, 1.419], [-10.034, -12.041, 2.838], [-10.034, -8.028, 2.838], [-6.021, -12.041, 2.838], [-6.021, -8.028, 2.838], [-6.021, -4.014, 2.838], [-2.007, -4.014, 2.838], [-4.014, -4.014, 4.257], [-8.028, -12.041, 4.257], [-8.028, -4.014, 4.257], [-4.014, -12.041, 4.257], [-4.014, -8.028, 4.257], [-8.028, -8.028, 4.257], [-4.01, -2.015, 5.675], [-8.031, -10.034, 5.675], [-8.034, -2.017, 5.674], [-4.01, -10.034, 5.675], [-4.017, -6.014, 5.675], [-8.02, -6.011, 5.674], [-6.02, -10.034, 7.089], [-10.034, -10.034, 7.106], [-6.022, -2.043, 7.089], [-2.003, -5.986, 7.088], [-2.009, -2.038, 7.11], [-6.019, -5.992, 7.11], [-2.012, -0.011, 8.491], [-6.015, -8.016, 8.494], [-6.038, -0.04, 8.485], [-10.016, -7.988, 8.488], [-6.018, -4.009, 8.572], [-2.009, -4.022, 8.57], [-4.024, -0.015, 9.889], [-4.003, -8.015, 9.893], [-4.03, -12.043, 9.915], [-8.01, -8.028, 9.919], [-8.028, -4.014, 10.026], [-4.012, -4.014, 10.037], [-8.177, -10.062, 11.264], [-3.861, -10.014, 11.26], [-8.007, -1.944, 11.455], [-8.054, -6.083, 11.458], [-4.076, -1.95, 11.449], [-3.961, -6.082, 11.462], [-6.018, -10.025, 12.455], [-6.03, -5.073, 12.504], [-2.007, -2.939, 12.502], [-1.969, -5.349, 13.128], [-6.068, -2.662, 13.132], [-10.036, -10.03, 13.148], [-2.013, -0.465, 13.226], [-6.022, -7.548, 13.221], [-8.034, -4.007, 13.984], [-3.956, -11.337, 14.0], [-8.089, -8.727, 14.003], [-4.056, -1.558, 14.119], [-3.979, -6.456, 14.118], [-4.018, -4.007, 14.327], [-8.08, -11.208, 14.449], [-3.965, -8.848, 14.437], [-8.004, -1.62, 14.584], [-8.059, -6.396, 14.571], [-6.023, -10.028, 15.154], [-2.022, -2.788, 15.226], [-6.016, -5.224, 15.224], [-6.024, -0.394, 15.332], [-10.035, -7.621, 15.335], [-6.016, -2.815, 15.961], [-2.014, -0.383, 15.956], [-10.038, -10.029, 15.965], [-6.02, -7.632, 15.949], [-2.022, -5.197, 15.955], [-8.033, -4.007, 16.582], [-4.017, -1.595, 16.665], [-4.017, -11.238, 16.602], [-8.027, -8.821, 16.598], [-4.019, -6.418, 16.667], [-8.037, -6.417, 17.308], [-4.019, -4.007, 17.259], [-8.029, -1.6, 17.316], [-8.033, -11.23, 17.274], [-4.013, -8.825, 17.27], [-6.024, -5.21, 18.054], [-2.016, -2.805, 18.064], [-6.022, -0.391, 18.082], [-6.023, -10.028, 18.044], [-10.038, -7.626, 18.079], [-6.02, -2.8, 18.645], [-2.014, -0.396, 18.642], [-10.036, -10.028, 18.652], [-6.023, -7.62, 18.637], [-2.018, -5.214, 18.639], [-4.018, -1.599, 19.425], [-4.018, -11.231, 19.411], [-8.029, -8.824, 19.416], [-4.02, -6.414, 19.418], [-8.035, -4.008, 19.4], [-4.02, -4.008, 20.075], [-8.029, -1.6, 20.071], [-8.035, -11.231, 20.076], [-4.013, -8.825, 20.069], [-8.038, -6.413, 20.07], [-6.032, -5.21, 20.757], [-2.013, -2.805, 20.764], [-6.025, -0.391, 20.778], [-6.019, -10.029, 20.747], [-10.041, -7.619, 20.79], [-6.026, -7.621, 21.407], [-2.015, -5.21, 21.427], [-6.026, -2.803, 21.425], [-2.008, -0.395, 21.424], [-10.038, -10.026, 21.432], [-4.024, -6.421, 22.247], [-8.037, -3.998, 22.236], [-4.018, -1.599, 22.267], [-4.016, -11.239, 22.24], [-8.028, -8.817, 22.249], [-4.022, -4.011, 22.736], [-8.032, -1.599, 22.727], [-8.031, -11.228, 22.735], [-4.022, -8.824, 22.736], [-8.032, -6.414, 22.736]]}}], "notes_on_the_results": {"notes": ["in cells 1, 2 and 4 the two interfaces together are rich in the semiconductor's anions, as the search could choose among a face's endings and add atoms; a real contact with fewer to draw on could have another barrier", "the search could add or remove atoms at the chemical potentials given, as if from a reservoir, and the interface energy includes what that gained; had the two crystals been their only source, with pure elements left over, the same cells would give 1.95 J/m², or less if those elements reacted in turn"]}, "run_times": ["structure search with the learned potential PET-MAD, 8 runs (133 to 231 atoms): 788 to 1,330 s each on 16 vCPUs (AMD EPYC).", "r²SCAN relaxation in our DFT code, 4 runs (190 to 231 atoms): 206 to 547 s each on 16 vCPUs (AMD EPYC, Intel Xeon).", "r²SCAN single point in our DFT code (208 atoms): 1,176 s on 16 vCPUs (AMD EPYC).", "r²SCAN single point in our DFT code, 2 runs (190 to 203 atoms): 174 to 183 s each on 16 vCPUs (AMD EPYC).", "r²SCAN single point in our DFT code (231 atoms): 197 s on 60 vCPUs (AMD EPYC)."]}